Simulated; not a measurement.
{"formula": "Pr2Be2SiO7", "space_group": "P-42_1m", "property": "band gap", "method": {"name": "HSE06, without phonons or spin–orbit coupling", "program": "our DFT code"}, "notes": ["Real 4f levels can lie within the gap, and absorb light below it.", "The remaining notes are on the crystal's structure and ground state.", "Pr is calculated as trivalent, with its 4f electrons held in the core, so their moment and levels are left out. Its PAW file is pslibrary's, regenerated with an added f projector that was set by agreement with VASP.", "Pr's filled 4f level can really lie above the anions' bands, and narrow the gap greatly. Pr₂O₃'s measured optical gap is 3.9 eV (quoted by Boust et al., arXiv:2110.00400), while in our test HSE06 gave 5.3 with Pr's 4f shell frozen."], "structure": {"cell": {"a": 7.517, "c": 4.903}, "sites": [["Pr", "4e", 0.1609, 0.6609, 0.494], ["Be", "4e", 0.3655, 0.8655, 0.0347], ["Si", "2a", 0, 0, 0], ["O", "2c", 0, 0.5, 0.8337], ["O", "4e", 0.3594, 0.8594, 0.7139], ["O", "8f", 0.0756, 0.1643, 0.8127]], "relaxed_in": "r²SCAN", "starting_structure": "a guess, made by putting other elements into another crystal's structure, and relaxing or resizing it with learned potentials"}, "values": {"band_gap_eV": 6.6, "gap_type": "direct", "valence_top_at": "Γ", "conduction_bottom_at": "Γ", "least_direct_gap_eV": 6.6}, "ground_state": {"method": "r²SCAN", "program": "our DFT code", "energy_above_hull_meV_per_atom": 0, "band_gap_eV": 5.55, "magnetic_order_without_4f_moments": "none"}, "notes_on_the_results": {"on_the_method": {"known_error": "In our tests on 19 crystals other than halides to which it gave over 6 eV, HSE06 missed the measured gap, mostly an edge of absorption, by 0.65 eV on average, and was usually too narrow."}}, "run_times": {"this_property": ["Our DFT code, HSE06 single point with band energies (24 atoms, 36 k-points, bands at 4 k-points): 2.8 min on 16 vCPUs (Intel Xeon)."]}}